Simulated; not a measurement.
{"formula": "Zr6ZnO", "space_group": "P-1", "property": "orbital make-up of the electronic states", "method": {"name": "r²SCAN, with Löwdin's projections of the states", "program": "our DFT code", "known_error": "In our tests on 61 crystals, our DFT code and VASP agreed within 0.05 eV on a centre and 1 point on a share nine times in ten, but another choice of orbitals often changes a share by 10 to 60% of itself, and typically moves a centre by 0.1 eV, or by 0.3 for an early metal's d and 0.7 for a metal's p."}, "notes": ["Our DFT code projects the states on free atoms' orbitals, made orthogonal by Löwdin's method, and our own script averages over energy, so counts and shares are approximate.", "A shell's centre is the mean energy of the middle 80% of its filled states, over all its element's atoms, and its marks are the means around their 10% and 90% points. Its count includes its share of the bonds, so a formally empty shell has one too.", "What a shell has below the lowest energy that is counted, as in the 2s bands of N, O and F, is left out, so its count can be short.", "In our tests against measurement (in arXiv:1505.05245 and arXiv:2007.11150), r²SCAN put the d states of Zn and Cd 1.6 to 3.2 eV too high.", "Energies are from the Fermi level, and states are counted down to −12 eV, or −17 for Zn 3d. A shell may have gaps between its marks, so its centre is a mean and needn't be a level. Weight in a distant band can pull a mark far out, and the centre too.", "Densities of states are of both spins, and are converged to about 5%, except beside narrow peaks and in dips. Those at the Fermi level are averaged over about 0.1 eV, so beside a steep edge they take in its tail.", "The rest of the states lies in shells that aren't named, such as most elements' outer s, or in no orbital, as between the atoms. Most metals' empty p shells aren't projected on, so their neighbours' counts and shares take in part of that weight."], "values": {"filled_shells": {"Zr 4d": {"electrons_per_atom": 3.1, "centre_eV": -1.53, "lower_mark_eV": -4.3, "upper_mark_eV": -0.4}, "Zn 3d": {"electrons_per_atom": 9.9, "centre_eV": -7.31, "lower_mark_eV": -7.4, "upper_mark_eV": -7.2}, "O 2p": {"electrons_per_atom": 4.8, "centre_eV": -6.97, "lower_mark_eV": -7.2, "upper_mark_eV": -5.5}}, "states_at_the_fermi_level_per_eV_per_atom": 0.61, "mean_states_per_eV_per_atom_in_ranges_from_the_fermi_level": {"−1.5 to 0 eV": 0.93, "−0.3 to 0 eV": 0.72, "0 to 0.3 eV": 0.65, "0 to 1.5 eV": 0.86}, "shares_at_the_fermi_level_percent": {"Zr 4d": 85, "O 2p": 1, "the rest": 14}, "states_at_the_fermi_level_per_eV_per_atom_of_its_element": {"Zr 4d": 0.69, "Zn 3d": 0.014, "O 2p": 0.035}}, "structure": {"cell": {"a": 5.079, "b": 5.748, "c": 5.923, "alpha": 81.08, "beta": 66.61, "gamma": 89.2}, "sites": [["Zr", "2i", 0.0962, 0.6279, 0.7537], ["Zr", "2i", 0.2637, 0.1718, 0.4845], ["Zr", "2i", 0.4304, 0.7156, 0.1502], ["Zn", "1a", 0, 0, 0], ["O", "1h", 0.5, 0.5, 0.5]], "relaxed_in": "r²SCAN", "starting_structure": "a calculated one from the Alexandria database"}, "ground_state": {"method": "r²SCAN", "program": "our DFT code", "energy_above_hull_meV_per_atom": 80, "magnetic_order": "none"}, "notes_on_the_results": {"notes": ["Within 1.5 eV of the Fermi level the density of states, per eV and atom and averaged over about 0.1 eV, is highest (1.15) at −1.25 eV. Within 1.5 eV of the Fermi level it is lowest (0.59) at +0.05 eV."]}, "run_times": {"this_property": ["Our DFT code, r²SCAN single point with density of states (8 atoms, 336 k-points, 2,016-point k-mesh for the density of states): 53 s on 16 vCPUs (AMD EPYC)."]}}